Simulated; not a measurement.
{"formula": "CsRbPdH2", "space_group": "R3m", "property": "effective masses", "method": {"name": "r²SCAN+rVV10 without spin–orbit coupling or phonons, as the bare bands' conductivity masses, averaged over each edge's carriers at 300 K", "program": "The DFT code and BoltzTraP2 26.3.1", "known_error": "We have no test on bands as narrow as its holes', whose masses depend strongly on the functional, and whose real carriers often hop as small polarons, while in our tests the electrons' masses of 12 semiconductors were 8% off HSE06's."}, "notes": ["A carrier's mass is the harmonic mean over directions.", "The distance to the next band is the least at one k-point, among the states within 0.1 eV of the edge.", "Coordinates of k are in the reciprocal axes of the conventional cell.", "The remaining notes are on the crystal's structure and ground state.", "The gap in r²SCAN+rVV10 is typically 20 to 30% too narrow, by our tests."], "values": {"electron_mass_mₑ": 0.83, "electron_masses_by_direction_mₑ": {"in the ab plane": 0.83, "along c": 0.82}, "electron_density_of_states_mass_mₑ": 2.7, "effective_density_of_conduction_states_at_300_K_per_cm3": 1.1e+20, "conduction_bottom_at": "near k = (0, 0.4, 0.11)", "distance_to_the_next_conduction_band_eV": 1.47, "hole_mass_mₑ": 3.9, "hole_masses_by_direction_mₑ": {"in the ab plane": 2.8, "along c": 16}, "hole_density_of_states_mass_mₑ": 12, "effective_density_of_valence_states_at_300_K_per_cm3": 1e+21, "valence_top_at": "near k = (0.31, 0.38, 0.5)", "distance_to_the_next_valence_band_eV": 0.54}, "structure": {"cell": {"a": 5.318, "c": 18.25}, "sites": [["Cs", "3a", 0, 0, 0], ["Rb", "3a", 0, 0, 0.4962], ["Pd", "3a", 0, 0, 0.7444], ["H", "3a", 0, 0, 0.6516], ["H", "3a", 0, 0, 0.8355]], "relaxed_in": "r²SCAN+rVV10", "starting_structure": "a calculated one from the Open Quantum Materials Database"}, "ground_state": {"method": "r²SCAN+rVV10", "program": "dft", "energy_above_hull_meV_per_atom": 28, "magnetic_order": "none"}, "notes_on_the_results": {"notes": ["The valence band comes within 0.02 eV of its top at a point near k = (0.28, 0.36, 1) too."]}, "run_times": {"this_property": ["r²SCAN+rVV10 single point with band energies, 2 runs (5 atoms, 108 k-points): 6 s (bands at 49 k-points) and 6 s (bands at 2 k-points) on 4 vCPUs (AMD EPYC).", "r²SCAN+rVV10 single point with band energies, 4 runs (5 atoms, 108 k-points): from 6 s (bands at 263 k-points) to 10 s (bands at 320 k-points) on 16 vCPUs, summing to 29 s.", "BoltzTraP2, band interpolation and Boltzmann transport (5 atoms, 2 bands, 518 irreducible k-points): 7 s on 4 vCPUs (AMD EPYC).", "Together these used 9.0 vCPU-minutes."]}}